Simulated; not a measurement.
{"formula": "Rb2CrCl2F4", "space_group": "I4/mmm", "property": "orbital make-up of the electronic states", "method": {"name": "r²SCAN+U (U = 1 eV on Cr), with Löwdin's projections of the states", "program": "our DFT code", "known_error": "In our tests on eleven compounds of Cr to Ni, VASP's U, which acts on other orbitals than our DFT code's, gave the d states 1 to 9 points more of the valence edge, in one made the lowest empty state another band's, and moved the d states' centre up by up to 0.4 eV and the anion's p down by up to 0.6 in the five where those were compared, while another choice of orbitals often changes a share by 10 to 60% of itself."}, "notes": ["Our DFT code projects the states on free atoms' orbitals, made orthogonal by Löwdin's method, and our own script averages over energy, so counts and shares are approximate.", "A shell's centre is the mean energy of the middle 80% of its filled states, over all its element's atoms, and its marks are the means around their 10% and 90% points. Its count includes its share of the bonds, so a formally empty shell has one too.", "What a shell has below the lowest energy that is counted, as in the 2s bands of N, O and F, is left out, so its count can be short.", "Energies are from the valence-band top, and states are counted down to −12 eV, or −17 for Rb 4p. A shell may have gaps between its marks, so its centre is a mean and needn't be a level. Weight in a distant band can pull a mark far out, and the centre too.", "The U lowers the filled states of the shell that it acts on and raises the empty ones, so these figures depend on its size.", "The shares of the highest filled and the lowest empty state are means over any states that are degenerate with them. Those within 0.3 eV can differ, since a flatter band nearby can outweigh that state.", "The rest of the states lies in shells that aren't named, such as most elements' outer s, or in no orbital, as between the atoms. Most metals' empty p shells aren't projected on, so their neighbours' counts and shares take in part of that weight.", "These states are calculated without spin–orbit coupling, which would split Rb 4p.", "The remaining notes are on the crystal's structure and ground state.", "In our tests on five chlorides and bromides, the gap in r²SCAN with a U was up to 1.5 eV too narrow. We have tested no fluoride, whose gap may be several eV too narrow.", "r²SCAN+U can choose the wrong magnetic order, or give one to a crystal that really has none."], "caution": "The crystal's structure or ground state is in some doubt; see the notes after the results.", "values": {"filled_shells": {"Rb 4p": {"electrons_per_atom": 6.0, "centre_eV": -8.22, "lower_mark_eV": -8.4, "upper_mark_eV": -8.1}, "Cr 3d": {"electrons_per_atom": 3.8, "centre_eV": -3.07, "lower_mark_eV": -4.9, "upper_mark_eV": -0.2}, "Cl 3p": {"electrons_per_atom": 5.5, "centre_eV": -0.79, "lower_mark_eV": -2.7, "upper_mark_eV": -0.2}, "F 2p": {"electrons_per_atom": 5.6, "centre_eV": -3.24, "lower_mark_eV": -4.7, "upper_mark_eV": -1.6}}, "shares_within_0.3_eV_of_the_valence_band_top_percent": {"Cl 3p": 66, "Cr 3d": 23, "F 2p": 7, "the rest": 3}, "shares_within_0.3_eV_of_the_conduction_band_bottom_percent": {"Cr 3d": 70, "F 2p": 25, "the rest": 5}, "shares_of_the_highest_filled_state_percent": {"Cl 3p": 72, "Cr 3d": 22, "F 2p": 3, "the rest": 3}, "shares_of_the_lowest_empty_state_percent": {"Cr 3d": 70, "F 2p": 25, "the rest": 6}}, "structure": {"cell": {"a": 6.62, "c": 8.477}, "sites": [["Rb", "4d", 0, 0.5, 0.25], ["Cr", "2a", 0, 0, 0], ["Cl", "4e", 0, 0, 0.275], ["F", "8h", 0.1932, 0.1932, 0]], "relaxed_in": "r²SCAN+U (U = 1 eV on Cr)", "starting_structure": "a calculated one, made by putting other elements into a structure from the Materials Project or the Crystallography Open Database and relaxing it with the learned potential PET-OMat"}, "ground_state": {"method": "r²SCAN+U", "program": "our DFT code", "energy_above_hull_meV_per_atom": 61, "magnetic_order": "antiferromagnetic", "kind_of_order_is_decided_in_this_method": false}, "notes_on_the_results": {"notes": ["The highest energy at which Rb 4p holds most of the states is −8.08 eV, and the next band begins 2.90 eV above that.", "The remaining notes are on the crystal's structure and ground state.", "The magnetic order is undecided, since the lowest states are too close to rank with confidence.", "The gap depends on the order: in r²SCAN+U and on the same k-points, another state, with a net moment of 2.0 μB per formula unit, has a gap that is 0.13 eV narrower.", "The electrons with a U may settle in several states, and this is the lowest that a search found in this cell."]}, "run_times": {"this_property": ["Our DFT code, r²SCAN+U single point with density of states (18 atoms, 48 k-points, 567-point k-mesh for the density of states, spin-polarised): 55 s on 16 vCPUs (Intel Xeon)."]}}